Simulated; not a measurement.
{"material": "Pd₂Ge on 3C-SiC(001)", "family": "contacts to silicon carbide", "design": {"semiconductor": "3C-SiC", "face": "(001)", "contact": "Pd2Ge"}, "name": "Pd₂Ge on 3C-SiC(001)", "semiconductor": "3C-SiC", "semiconductor_face": "(001)", "contact": "Pd2Ge", "contact_structure": "Fe₂P type", "contact_space_group": "P-62m", "spin": "none, so any magnetic order is left out", "terminating_element": null, "segregated_element": null, "method": "Periodic cells of alternating semiconductor and contact, each with two interfaces and its own orientation of the contact, which takes the strain. The learned potential PET-MAD chose each cell's endings and arrangement. Our DFT code then relaxed all but the semiconductor's middle in r²SCAN (PAW, 480 eV). A barrier joins r²SCAN's Fermi level to the bulk's HSE06 band edges through the electrostatic potential in that middle, with spin–orbit coupling in the valence edge. It and the interface energy are means of the cell's two interfaces. The interface energy is against the bulk semiconductor and the strained contact, whose strain energy is the learned potential's, at the chemical potentials given, which are in the middle of any range that is left free, and against the pure element for any added atoms. That with no reservoir has each cell at the potentials that favour it least, of those that the two crystals allow. A relaxation has settled once its forces are under 0.12 eV/Å and the next step promises under 0.03 eV, or once they are under 0.35 eV/Å and two steps have gained under 0.03 eV.", "check_against_measurements": {"summary": "This method failed its comparison with measurements on such contacts. Against 8 published barriers of cleanly laid or reacted contacts on bare 6H-SiC, it was 0.39 eV off (root mean square), and 0.18 eV too high on average. Seven more, on oxygen-covered 3C-SiC, were 0.71 eV too low. Over all 15, the difference between two contacts was 0.51 eV off, which is worse than the 0.41 eV of predicting none, and had the right sign in only 12 of 23 pairs that differ by 0.2 eV or more. Most compounds, and interface energies, are unchecked. The calculated gaps are 0.11 to 0.14 eV under the measured ones in Hara's thesis (Kyoto University). So these values are this method's, and aren't known to be a real contact's.", "properties": {}}, "notes": ["with one cell, the barrier is that of the arrangement found, and another search could give a different one", "every interface is clean and at 0 K; the search lets the outer 3 to 4 Å of each crystal mix, which for a reactive metal can take up most or all of the contact, as that may be only 11 Å thick", "the search is short and can miss the lowest arrangement, and the barriers have no image lowering or band bending", "the k-mesh is shifted to leave out the zone's centre, so states at a band's very edge aren't sampled; a negative barrier means that the Fermi level lies in the band, and its size is rough", "VASP supplied the band edges' small steps from the k-mesh to the true extrema, and the spin–orbit shift"], "electron_barrier_eV": 0.71, "hole_barrier_eV": 1.51, "hse06_band_gap_eV": 2.22, "interface_energy_J_per_m2": 1.26, "interface_energy_with_no_reservoir_J_per_m2": 1.9, "values_are": "means over the cells", "cells_without_a_result": 0, "barrier_standard_error_eV": 0.27, "barrier_standard_error_is": "from the 0.27 eV by which such a contact's cells usually scatter", "chemical_potentials_against_the_elements_eV": {"Si": -0.36, "C": -0.36, "Pd": -0.4, "Ge": -0.8}, "cells": [{"contact_face": "(10-10)", "contact_strains_percent": [3.0, -1.6], "area_angstrom2": 47.4, "formula": "C50Ge12Pd29Si55", "electron_barrier_eV": 0.71, "hole_barrier_eV": 1.51, "interface_energy_J_per_m2": 1.26, "rough_electron_barriers_at_the_semiconductors_upper_and_lower_faces_from_the_field_in_its_middle_eV": [0.78, 0.64], "k_mesh": [4, 4, 1], "largest_force_eV_per_angstrom": 0.076, "relaxation_settled": true, "thickest_mixed_layer_angstrom": 0.0, "contact_atoms": 41, "contact_atoms_over_3.6_angstrom_from_the_semiconductors": 30, "structure_from_the_learned_potential": {"lattice_angstrom": [[3.079, 6.157, 0.0], [-6.157, 3.079, 0.0], [1.88, -1.363, 37.277]], "species": ["Pd", "Pd", "Pd", "Ge", "Pd", "Ge", "Pd", "Pd", "Ge", "Pd", "Pd", "Si", "Si", "Si", "Si", "Si", "C", "C", "C", "C", "C", "Si", "Si", "Si", "Si", "Si", "C", "C", "C", "C", "C", "Si", "Si", "Si", "Si", "Si", "C", "C", "C", "C", "C", "Si", "Si", "Si", "Si", "Si", "C", "C", "C", "C", "C", "Si", "Si", "Si", "Si", "Si", "C", "C", "C", "C", "C", "Si", "Si", "Si", "Si", "Si", "C", "C", "C", "C", "C", "Si", "Si", "Si", "Si", "Si", "C", "C", "C", "C", "C", "Si", "Si", "Si", "Si", "Si", "C", "C", "C", "C", "C", "Si", "Si", "Si", "Si", "Si", "C", "C", "C", "C", "C", "Si", "Si", "Si", "Si", "Si", "C", "C", "C", "C", "C", "Si", "Si", "Si", "Si", "Si", "Pd", "Pd", "Pd", "Pd", "Pd", "Ge", "Pd", "Pd", "Ge", "Ge", "Pd", "Pd", "Pd", "Pd", "Ge", "Ge", "Pd", "Pd", "Pd", "Pd", "Ge", "Ge", "Pd", "Pd", "Pd", "Pd", "Ge", "Ge", "Pd", "Pd"], "cartesian_positions_angstrom": [[0.97, 6.296, -14.332], [-1.732, 5.288, -14.279], [-2.107, 8.147, -14.246], [-4.06, 4.165, -14.248], [1.612, 3.529, -14.062], [-0.892, 3.014, -13.7], [0.032, 1.174, -12.289], [-3.007, 1.718, -12.179], [-3.092, 7.335, -12.13], [-0.018, 4.879, -12.128], [-3.138, 4.75, -12.027], [-1.476, 1.523, -10.42], [-1.412, 7.703, -10.36], [-1.517, 4.65, -10.346], [-4.696, 4.605, -10.351], [1.415, 4.63, -10.323], [-1.525, 3.073, -9.289], [-4.626, 3.07, -9.258], [-1.529, 6.182, -9.246], [1.543, 6.168, -9.262], [1.508, 3.081, -9.262], [-3.069, 3.082, -8.186], [-3.086, 6.167, -8.185], [-3.081, 9.231, -8.168], [0.005, 6.17, -8.158], [-0.013, 3.079, -8.161], [-3.077, 4.623, -7.098], [-3.086, 7.696, -7.083], [-3.073, 1.551, -7.08], [-0.003, 4.623, -7.08], [-0.002, 1.538, -7.08], [-4.615, 4.618, -5.994], [-1.54, 7.699, -5.992], [-1.542, 4.622, -5.991], [1.537, 4.617, -5.987], [-1.538, 1.542, -5.985], [-4.618, 3.08, -4.903], [1.54, 3.077, -4.902], [1.539, 6.158, -4.9], [-1.54, 3.082, -4.901], [-1.54, 6.16, -4.902], [0.0, 6.157, -3.81], [-3.079, 3.079, -3.81], [-3.079, 6.157, -3.81], [0.0, 0.0, -3.81], [0.0, 3.079, -3.81], [-3.079, 1.539, -2.721], [-3.079, 4.618, -2.721], [-3.079, 7.696, -2.721], [0.0, 1.539, -2.721], [0.0, 4.618, -2.721], [1.539, 4.618, -1.633], [-1.539, 1.539, -1.633], [-1.539, 4.618, -1.633], [-1.539, 7.696, -1.633], [-4.618, 4.618, -1.633], [1.539, 6.157, -0.544], [-1.539, 3.079, -0.544], [-1.539, 6.157, -0.544], [-4.618, 3.079, -0.544], [1.539, 3.079, -0.544], [-3.079, 6.157, 0.544], [0.0, 0.0, 0.544], [0.0, 3.079, 0.544], [0.0, 6.157, 0.544], [-3.079, 3.079, 0.544], [-3.079, 7.696, 1.633], [0.0, 1.539, 1.633], [0.0, 4.618, 1.633], [-3.079, 1.539, 1.633], [-3.079, 4.618, 1.633], [-1.539, 4.618, 2.721], [-1.539, 7.696, 2.721], [-4.618, 4.618, 2.721], [1.539, 4.618, 2.721], [-1.539, 1.539, 2.721], [-1.539, 6.157, 3.81], [-4.618, 3.079, 3.81], [1.539, 3.079, 3.81], [1.539, 6.157, 3.81], [-1.539, 3.079, 3.81], [0.0, 3.077, 4.898], [0.0, 6.156, 4.898], [-3.078, 3.077, 4.899], [-3.078, 6.154, 4.898], [0.001, -0.003, 4.898], [-3.077, 7.693, 5.988], [-3.079, 4.615, 5.991], [0.0, 4.617, 5.988], [-0.0, 1.537, 5.989], [0.001, 7.695, 5.992], [-1.538, 4.616, 7.077], [1.541, 4.611, 7.074], [-1.539, 7.694, 7.08], [-1.537, 1.535, 7.08], [-4.62, 4.613, 7.08], [-1.542, 6.156, 8.172], [-1.537, 3.078, 8.169], [-4.617, 6.153, 8.171], [1.543, 6.145, 8.169], [-4.621, 3.074, 8.179], [0.005, 6.149, 9.25], [0.002, 3.071, 9.257], [-3.073, 3.085, 9.257], [-3.081, 6.156, 9.264], [-3.083, 9.219, 9.272], [-3.059, 1.538, 10.324], [-0.008, 4.613, 10.346], [-0.004, 1.53, 10.344], [-3.076, 4.629, 10.356], [-3.084, 7.674, 10.383], [-1.494, 7.695, 11.43], [-1.539, 1.559, 11.456], [-1.539, 4.617, 11.467], [-4.62, 4.568, 11.445], [1.505, 4.625, 11.479], [1.677, 6.222, 13.232], [-1.106, 6.149, 13.196], [-4.563, 3.036, 13.224], [-1.771, 3.095, 13.242], [1.028, 2.986, 13.177], [-3.153, 7.272, 13.877], [-2.872, 1.371, 15.269], [-5.958, 2.953, 15.605], [-3.575, 3.765, 15.539], [-0.476, 2.245, 15.383], [0.803, 4.458, 15.615], [-2.594, 6.023, 15.883], [-4.874, 5.231, 17.448], [-1.614, 3.638, 17.18], [-3.642, 7.615, 17.532], [-0.486, 5.982, 17.17], [-4.201, 2.247, 17.61], [-1.352, 0.84, 17.635], [-2.348, 5.927, 18.866], [0.48, 4.557, 18.973], [-3.73, 3.838, 19.398], [-0.444, 2.238, 19.417], [-3.03, 8.677, 19.732], [0.083, 7.331, 19.948], [-4.448, 5.836, 20.907], [-1.645, 3.966, 20.789], [-2.031, 6.76, 21.221], [1.054, 5.362, 21.253], [-4.239, 3.129, 21.775], [-0.717, 1.326, 21.746]]}, "structure_relaxed_in_r2scan": {"lattice_angstrom": [[3.079, 6.157, 0.0], [-6.157, 3.079, 0.0], [1.907, -1.329, 37.282]], "species": ["Pd", "Pd", "Pd", "Ge", "Pd", "Ge", "Pd", "Pd", "Ge", "Pd", "Pd", "Si", "Si", "Si", "Si", "Si", "C", "C", "C", "C", "C", "Si", "Si", "Si", "Si", "Si", "C", "C", "C", "C", "C", "Si", "Si", "Si", "Si", "Si", "C", "C", "C", "C", "C", "Si", "Si", "Si", "Si", "Si", "C", "C", "C", "C", "C", "Si", "Si", "Si", "Si", "Si", "C", "C", "C", "C", "C", "Si", "Si", "Si", "Si", "Si", "C", "C", "C", "C", "C", "Si", "Si", "Si", "Si", "Si", "C", "C", "C", "C", "C", "Si", "Si", "Si", "Si", "Si", "C", "C", "C", "C", "C", "Si", "Si", "Si", "Si", "Si", "C", "C", "C", "C", "C", "Si", "Si", "Si", "Si", "Si", "C", "C", "C", "C", "C", "Si", "Si", "Si", "Si", "Si", "Pd", "Pd", "Pd", "Pd", "Pd", "Ge", "Pd", "Pd", "Ge", "Ge", "Pd", "Pd", "Pd", "Pd", "Ge", "Ge", "Pd", "Pd", "Pd", "Pd", "Ge", "Ge", "Pd", "Pd", "Pd", "Pd", "Ge", "Ge", "Pd", "Pd"], "cartesian_positions_angstrom": [[0.945, 6.288, -14.302], [-1.733, 5.279, -14.26], [-2.105, 8.131, -14.273], [-4.082, 4.15, -14.219], [1.629, 3.523, -14.057], [-0.876, 2.995, -13.862], [0.037, 1.28, -12.295], [-3.02, 1.723, -12.19], [-3.081, 7.377, -12.155], [-0.016, 4.772, -12.131], [-3.145, 4.781, -12.023], [-1.481, 1.527, -10.418], [-1.379, 7.701, -10.341], [-1.523, 4.641, -10.342], [-4.708, 4.613, -10.345], [1.394, 4.616, -10.306], [-1.525, 3.072, -9.277], [-4.627, 3.072, -9.254], [-1.526, 6.177, -9.24], [1.548, 6.161, -9.26], [1.516, 3.078, -9.243], [-3.067, 3.08, -8.184], [-3.081, 6.168, -8.175], [-3.08, 9.224, -8.165], [0.008, 6.165, -8.154], [-0.014, 3.077, -8.155], [-3.076, 4.621, -7.091], [-3.084, 7.694, -7.074], [-3.071, 1.548, -7.076], [-0.003, 4.621, -7.07], [-0.001, 1.533, -7.076], [-4.616, 4.617, -5.994], [-1.538, 7.698, -5.99], [-1.542, 4.622, -5.989], [1.537, 4.617, -5.984], [-1.537, 1.54, -5.984], [-4.617, 3.08, -4.901], [1.54, 3.076, -4.9], [1.539, 6.157, -4.896], [-1.539, 3.081, -4.899], [-1.54, 6.16, -4.899], [0.0, 6.157, -3.81], [-3.079, 3.079, -3.81], [-3.079, 6.157, -3.81], [0.0, 0.0, -3.81], [0.0, 3.079, -3.81], [-3.079, 1.539, -2.721], [-3.079, 4.618, -2.721], [-3.079, 7.696, -2.721], [0.0, 1.539, -2.721], [0.0, 4.618, -2.721], [1.539, 4.618, -1.633], [-1.539, 1.539, -1.633], [-1.539, 4.618, -1.633], [-1.539, 7.696, -1.633], [-4.618, 4.618, -1.633], [1.539, 6.157, -0.544], [-1.539, 3.079, -0.544], [-1.539, 6.157, -0.544], [-4.618, 3.079, -0.544], [1.539, 3.079, -0.544], [-3.079, 6.157, 0.544], [0.0, 0.0, 0.544], [0.0, 3.079, 0.544], [0.0, 6.157, 0.544], [-3.079, 3.079, 0.544], [-3.079, 7.696, 1.633], [0.0, 1.539, 1.633], [0.0, 4.618, 1.633], [-3.079, 1.539, 1.633], [-3.079, 4.618, 1.633], [-1.539, 4.618, 2.721], [-1.539, 7.696, 2.721], [-4.618, 4.618, 2.721], [1.539, 4.618, 2.721], [-1.539, 1.539, 2.721], [-1.539, 6.157, 3.81], [-4.618, 3.079, 3.81], [1.539, 3.079, 3.81], [1.539, 6.157, 3.81], [-1.539, 3.079, 3.81], [-0.001, 3.077, 4.899], [-0.0, 6.157, 4.9], [-3.079, 3.078, 4.9], [-3.079, 6.156, 4.9], [-0.0, -0.0, 4.9], [-3.078, 7.695, 5.988], [-3.081, 4.617, 5.99], [-0.002, 4.617, 5.986], [-0.001, 1.538, 5.988], [-0.001, 7.696, 5.989], [-1.54, 4.619, 7.078], [1.538, 4.614, 7.075], [-1.54, 7.697, 7.081], [-1.539, 1.537, 7.08], [-4.622, 4.616, 7.081], [-1.543, 6.158, 8.166], [-1.538, 3.081, 8.164], [-4.619, 6.156, 8.164], [1.538, 6.148, 8.162], [-4.624, 3.078, 8.175], [0.0, 6.154, 9.247], [0.001, 3.074, 9.256], [-3.074, 3.088, 9.252], [-3.084, 6.158, 9.259], [-3.092, 9.225, 9.266], [-3.065, 1.541, 10.316], [-0.01, 4.618, 10.338], [-0.011, 1.533, 10.34], [-3.078, 4.63, 10.348], [-3.091, 7.679, 10.37], [-1.506, 7.717, 11.419], [-1.55, 1.566, 11.456], [-1.545, 4.607, 11.461], [-4.623, 4.559, 11.437], [1.502, 4.634, 11.47], [1.682, 6.224, 13.245], [-1.115, 6.173, 13.186], [-4.545, 3.052, 13.23], [-1.744, 3.094, 13.264], [1.048, 2.988, 13.18], [-3.162, 7.262, 13.88], [-2.869, 1.374, 15.271], [-5.963, 2.921, 15.574], [-3.577, 3.784, 15.546], [-0.471, 2.241, 15.408], [0.772, 4.465, 15.633], [-2.527, 6.029, 15.89], [-4.853, 5.227, 17.466], [-1.618, 3.649, 17.271], [-3.637, 7.624, 17.52], [-0.461, 6.0, 17.269], [-4.188, 2.282, 17.579], [-1.319, 0.868, 17.596], [-2.387, 5.934, 18.903], [0.522, 4.512, 19.019], [-3.718, 3.822, 19.404], [-0.452, 2.23, 19.42], [-3.017, 8.716, 19.686], [0.044, 7.265, 19.888], [-4.44, 5.793, 20.963], [-1.652, 3.942, 20.797], [-2.05, 6.782, 21.238], [1.096, 5.358, 21.263], [-4.214, 3.073, 21.747], [-0.752, 1.333, 21.725]]}}], "notes_on_the_results": {"notes": ["the search could add or remove atoms at the chemical potentials given, as if from a reservoir, and the interface energy includes what that gained; had the two crystals been their only source, with pure elements left over, the same cells would give 1.90 J/m², or less if those elements reacted in turn"]}, "run_times": ["structure search with the learned potential PET-MAD (146 atoms): 1,018 s on 16 vCPUs (AMD EPYC).", "r²SCAN relaxation in our DFT code (146 atoms): 150 s on 16 vCPUs (Intel Xeon).", "r²SCAN single point in our DFT code (146 atoms): 578 s on 16 vCPUs (Intel Xeon)."]}